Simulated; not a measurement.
{"formula": "CaPd2Al", "space_group": "Pmmn", "property": "electric field gradients and quadrupole couplings", "method": {"name": "r²SCAN", "program": "our DFT code", "known_error": "In our tests on 74 crystals, 83 quadrupole couplings of various elements lay typically 10% from the measured ones, and within 25% four times in five, though small ones can be far off."}, "notes": ["The gradients are for atoms at rest. Vzz is the tensor's principal value of largest size. A coupling is the size of eQVzz/h, for the isotope's tabulated quadrupole moment Q (Stone, IAEA, INDC(NDS)-0833, 2021).", "The gradient at Pd is what is left of large parts that cancel. In our repeats of gradients over 0.3 × 10²¹ V/m² that passed our other checks, our DFT code's and VASP's sizes differed by over a quarter at 3 of 36 sites of Pd and 12 of 55 of Pt."], "caution": "Some of these results are doubtful; see the notes after them.", "values": {"sites": {"Ca": {"Vzz_1e21_V_per_m2": -2.94, "asymmetry": 0.5, "isotope": "43Ca", "quadrupole_coupling_size_MHz": 2.9, "highest_NQR_line_MHz": 0.606}, "Pd": {"Vzz_1e21_V_per_m2": 8.02, "asymmetry": 0.59, "isotope": "105Pd", "quadrupole_coupling_size_MHz": 128, "highest_NQR_line_MHz": 36.2}, "Al": {"Vzz_1e21_V_per_m2": 2.63, "asymmetry": 0.29, "Vzz_axis": "along c", "isotope": "27Al", "quadrupole_coupling_size_MHz": 9.33, "highest_NQR_line_MHz": 2.75}}}, "structure": {"origin_choice": 2, "cell": {"a": 4.272, "b": 6.74, "c": 5.563}, "sites": [["Ca", "2a", 0.25, 0.25, 0.1526], ["Pd", "4e", 0.25, 0.0473, 0.6503], ["Al", "2b", 0.25, 0.75, 0.3591]], "relaxed_in": "r²SCAN", "starting_structure": "a calculated one from the Alexandria database"}, "ground_state": {"method": "r²SCAN", "program": "our DFT code", "energy_above_hull_meV_per_atom": 62, "magnetic_order": "none"}, "notes_on_the_results": {"notes": ["By Löwdin's projections, Al's p orbital along the axis of Vzz holds 0.75 electrons, and the two across it 0.80 each on average. These counts move charge from anions to cations, so they compare only between sites with like neighbours, and to about 0.03 electron. In our tests an imbalance of under 0.2 electron followed the gradient poorly.", "At Ca and Pd, a coarser mesh of k-points may change the gradient by up to a quarter, or by 0.04 × 10²¹ V/m² where it is small."]}, "run_times": {"this_property": ["Our DFT code, r²SCAN single point with electric field gradients, 2 runs (8 atoms): 8 s (1,232 k-points) and 9 s (2,464 k-points) on 16 vCPUs (AMD EPYC).", "Our DFT code, r²SCAN single point (8 atoms, 588 k-points): 52 s on 4 vCPUs (Intel Xeon).", "Together these used 8.0 vCPU-minutes."]}}